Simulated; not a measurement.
{"material": "amorphous Co₈₀Ta₂₀", "nominal_atomic_percent": {"Co": 80.0, "Ta": 20.0}, "how_its_cells_were_made": "The learned potential PET-OMat-S 1.0 cooled 4 melts of about 100 atoms (starting temperature 2000 to 2100 K) at 16 to 48 K/ps, with its pressure corrected to DFT's, to 45% of their starting temperature, and then to 300 K in a few ps. VASP, in r²SCAN at one k-point, with collinear spin from a ferromagnetic start, then relaxed each glass's atoms and volume at 0 K. So fast a quench leaves more disorder than a real glass has, and the composition may really crystallise or unmix.", "cell": "Number 1 of 4. One cell's values scatter about the glass's.", "atoms_in_the_cell": {"Co": 80, "Ta": 20}, "structure": {"method": "A learned potential's quench, relaxed in r²SCAN by VASP.", "cubic_cell_side_angstrom": 10.681, "positions_angstrom": {"Co": [[1.55, 3.49, 4.69], [9.77, 9.12, 9.52], [1.79, 9.14, 8.66], [8.46, 3.18, 8.14], [8.87, 8.26, 7.63], [2.12, 0.87, 7.92], [8.54, 5.91, 8.45], [2.06, 3.22, 7.37], [2.17, 1.65, 1.17], [5.73, 7.25, 3.25], [5.39, 5.78, 5.2], [2.78, 6.96, 8.78], [8.94, 1.98, 10.53], [6.59, 7.31, 8.84], [8.25, 3.58, 5.63], [3.5, 4.66, 4.45], [7.14, 3.38, 1.03], [10.63, 2.08, 8.37], [10.52, 1.15, 1.72], [0.32, 9.65, 2.59], [5.57, 0.25, 5.14], [10.48, 3.71, 6.25], [3.14, 8.2, 6.71], [7.01, 9.31, 9.99], [3.55, 3.09, 2.78], [1.66, 5.46, 2.87], [5.59, 0.36, 9.14], [7.87, 7.95, 2.5], [0.37, 3.08, 10.64], [5.81, 3.19, 4.9], [4.33, 4.04, 6.62], [2.09, 6.39, 0.26], [4.52, 8.74, 8.85], [3.37, 7.0, 4.37], [10.42, 4.44, 8.4], [0.84, 1.58, 6.11], [8.6, 5.39, 1.96], [8.93, 4.41, 10.31], [2.3, 2.44, 9.62], [6.53, 2.71, 9.45], [4.2, 10.39, 7.18], [9.51, 3.33, 1.74], [9.41, 7.98, 4.91], [9.12, 1.47, 6.5], [5.81, 2.07, 2.72], [5.67, 4.59, 3.07], [10.52, 10.36, 5.07], [7.76, 3.55, 3.36], [6.5, 9.45, 7.59], [1.94, 10.14, 6.22], [4.03, 8.81, 2.62], [6.58, 5.94, 1.37], [4.76, 6.56, 7.41], [10.56, 10.38, 7.5], [7.26, 7.16, 6.51], [3.25, 0.05, 9.75], [2.58, 4.08, 0.79], [0.57, 8.3, 0.44], [8.14, 1.42, 2.21], [10.04, 4.62, 3.85], [5.02, 4.28, 0.73], [0.74, 6.14, 4.93], [7.5, 1.42, 4.49], [1.0, 3.27, 2.42], [0.46, 8.1, 6.79], [9.6, 5.98, 6.39], [5.85, 8.09, 0.94], [3.33, 8.36, 0.17], [4.06, 0.61, 2.75], [2.31, 10.06, 1.35], [6.85, 0.85, 0.42], [0.12, 5.34, 0.84], [4.91, 10.16, 0.68], [6.67, 5.07, 9.79], [1.69, 4.73, 9.35], [2.0, 7.8, 2.19], [4.21, 2.01, 8.22], [8.87, 10.05, 3.42], [4.79, 6.55, 10.17], [3.56, 9.85, 4.61]], "Ta": [[8.92, 9.93, 0.94], [6.64, 4.77, 7.15], [8.45, 7.14, 0.01], [6.4, 10.03, 2.93], [9.87, 2.04, 4.12], [6.44, 1.71, 6.93], [1.41, 8.44, 4.48], [3.93, 6.14, 1.99], [4.12, 4.4, 9.02], [7.72, 6.02, 4.35], [8.06, 9.98, 5.8], [3.59, 1.88, 5.59], [10.15, 7.21, 2.59], [2.29, 5.63, 6.75], [0.23, 6.88, 8.96], [0.59, 0.35, 10.11], [8.36, 0.38, 8.68], [1.75, 0.83, 3.64], [5.41, 8.35, 5.46], [4.5, 1.98, 0.31]]}}, "density": {"method": "The volume that VASP's r²SCAN gave after the learned potential's quench.", "known_error": "Against 31 measured amorphous metals it was 3% high on average, and its root-mean-square error in a change was 9%.", "g_per_cm3": 11.4}}